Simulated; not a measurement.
{"formula": "Rb2BeO2", "space_group": "C2/m", "property": "effective masses", "method": {"name": "r²SCAN without spin–orbit coupling or phonons, as the bare bands' conductivity masses, averaged over each edge's carriers at 300 K", "program": "The DFT code and BoltzTraP2 26.3.1", "known_error": "We have no test on bands as narrow as its holes', whose masses depend strongly on the functional, and whose real carriers often hop as small polarons, while in our tests the electrons' masses of 12 semiconductors were 8% off HSE06's."}, "notes": ["A carrier's mass is the harmonic mean over directions.", "The distance to the next band is the least at one k-point, among the states within 0.1 eV of the edge.", "Coordinates of k are in the reciprocal axes of the conventional cell.", "The remaining notes are on the crystal's structure and ground state.", "The gap in r²SCAN is typically 20 to 30% too narrow, by our tests."], "values": {"electron_mass_mₑ": 0.47, "electron_masses_by_direction_mₑ": {"at 19° from the normal to the bc plane": 0.43, "along b": 0.46, "at 19° from c": 0.51}, "electron_density_of_states_mass_mₑ": 0.46, "effective_density_of_conduction_states_at_300_K_per_cm3": 7.9e+18, "conduction_bottom_at": "Γ", "distance_to_the_next_conduction_band_eV": 2.65, "hole_mass_mₑ": 8.9, "hole_masses_by_direction_mₑ": {"at 16° from c": 4.1, "at 16° from the normal to the bc plane": 18, "along b": 26}, "hole_density_of_states_mass_mₑ": 10, "effective_density_of_valence_states_at_300_K_per_cm3": 8.4e+20, "valence_top_at": "zone-boundary point k = (1, 0, −0.5)", "distance_to_the_next_valence_band_eV": 0.06}, "structure": {"cell": {"a": 11.849, "b": 5.505, "c": 8.414, "beta": 133.51}, "sites": [["Rb", "4i", 0.1226, 0, 0.4498], ["Rb", "4i", 0.279, 0, 0.1856], ["Be", "4i", 0.4705, 0, 0.8543], ["O", "4i", 0.3618, 0, 0.9046], ["O", "4i", 0.4227, 0, 0.6369]], "relaxed_in": "r²SCAN", "starting_structure": "a calculated one from the Open Quantum Materials Database"}, "ground_state": {"method": "r²SCAN", "program": "dft", "energy_above_hull_meV_per_atom": 13, "magnetic_order": "none"}, "notes_on_the_results": {"notes": ["The remaining notes are on the crystal's structure and ground state.", "The crystal lies 13 meV per atom above another structure of this formula, one built by analogy with a form of K₂BeO₂, in space group P2_1/c."]}, "run_times": {"this_property": ["r²SCAN single point with band energies, 3 runs (10 atoms, 45 k-points): from 6 s (bands at 42 k-points) to 12 s (bands at 78 k-points) on 4 vCPUs (AMD EPYC), summing to 24 s.", "r²SCAN single point with band energies, 4 runs (10 atoms, 45 k-points): from 6 s (bands at 130 k-points) to 11 s (bands at 320 k-points) on 16 vCPUs (AMD EPYC), summing to 35 s.", "BoltzTraP2, band interpolation and Boltzmann transport (10 atoms, 5 bands, 506 irreducible k-points): 22 s on 4 vCPUs (Intel Xeon).", "Together these used 12 vCPU-minutes."]}}